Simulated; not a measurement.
{"formula": "La2Ag3Zn", "space_group": "Pmm2", "property": "optical response and colour of a metal", "method": {"name": "r²SCAN", "program": "dft", "known_error": "In our tests on 21 metals, its reflectance near 633 nm missed the measured one by 4 percentage points in the median, but by 19 to 28 in copper, TiN and AuAl₂, and in an earlier test by 38 in VN."}, "notes": ["The spectrum is that of independent particles, without local fields or spin–orbit coupling. The free electrons' damping isn't calculated, but taken as 0.1 eV. The transitions between bands are smeared by 0.1 eV, and their lifetimes, which would smooth peaks and dips, are left out.", "A reflectance is a flat surface's at normal incidence, and the colour is that of its mirror reflection in daylight. They and ε are means over polarisations. The film is free-standing and has that mean ε, and the sunlight is AM1.5G. The sphere is far smaller than the wavelength, and a value for a range is a mean over photon energy.", "r²SCAN puts the filled d bands of Ag too high, so any transitions from them begin too low, in a true metal by some tenths of an eV. r²SCAN misplaces the f levels of La, so the transitions from or to them are unreliable.", "The lowest plasmon is taken as the first energy at which ε₁ rises through zero with an ε₂ under 2, or under 5 if that zero is sharp. The strongest peak of energy loss can lie far higher. Over 8 eV ε₁ often grazes zero, so the plasmon can be many eV wide, and another zero could have counted. Its energy hasn't been tested against measurement."], "structure": {"cell": {"a": 3.74, "b": 4.734, "c": 8.207}, "sites": [["La", "1a", 0, 0, 0], ["La", "1b", 0, 0.5, 0.493], ["Ag", "1c", 0.5, 0, 0.3205], ["Ag", "1c", 0.5, 0, 0.6608], ["Ag", "1d", 0.5, 0.5, 0.8409], ["Zn", "1d", 0.5, 0.5, 0.1674]], "relaxed_in": "r²SCAN", "starting_structure": "a calculated one from the Open Quantum Materials Database"}, "values": {"unscreened_plasma_energy_of_free_electrons_eV": 3.91, "least_unscreened_plasma_energy_over_polarisations_eV": 3.55, "polarisation_of_plasmon_and_onset": "along c", "lowest_plasmon_eV": 10.78, "interband_onset_eV": null, "reflectance_percent": {"450 nm": 54, "550 nm": 62, "633 nm": 72, "650 nm": 73}, "permittivity_at_633_nm": {"ε1": -12, "ε2": 9.5}, "interband_ε2": {"0.5 eV": 86, "0.75 eV": 55, "1 eV": 46, "1.25 eV": 32, "1.5 eV": 25, "2 eV": 8.8, "3 eV": 5.5, "5 eV": 5.4}, "plasmonic_quality_−ε1/ε2_at_633_nm": 1.2, "colour_CIELAB": {"L*": 84, "a*": 4, "b*": 9, "C*": 10}, "sunlight_absorbed_by_an_opaque_piece_percent": 31, "daylight_through_a_10_nm_film_percent": 42, "width_of_hyperbolic_range_eV": 0.0, "absorption_of_a_small_sphere_in_water_um2_per_um3": {"400 to 700 nm": 34, "700 to 1350 nm": 3.7}, "mean_interband_ε2_from_800_to_2500_nm": 45}, "ground_state": {"method": "r²SCAN", "program": "dft", "energy_above_hull_meV_per_atom": 2, "magnetic_order": "none"}, "notes_on_the_results": {"notes": ["The free electrons' plasma energy is 3.91 eV (3.5 along a, 3.7 along b and 4.4 along c). The plasmon is given for light polarised along c, where the crystal conducts best. That polarisation's ε₁ first rises through zero at 3.58 eV, but with an ε₂ of 4.4 that is too damped to count as a plasmon. With such a loss a zero counts only if its width is under a fifth of its energy, and this one's width is 2.45 eV. The lowest zero that is sharp, or has little loss, is the plasmon at 10.78 eV.", "Up to 8 eV, the mean ε₂ of the transitions between bands has a local peak of 6.5 at 5.7 eV. For light polarised along c, the ε₂ of the transitions between bands is already over 1 at 0.3 eV, the lowest energy that is looked at, so no onset is given. A clear window, in which it stays under 1 just above the plasmon, is looked for only where the plasmon lies under 5 eV.", "At 633 nm, depending on the polarisation, it reflects 69% along a, 74% along b and 74% along c, a contrast of 5 points.", "The absorption of a small sphere of it in water has no strong, clear peak between 0.5 and 5 eV. The sphere's plasmon needs ε₁ near −3.5 and a small ε₂.", "From 3.59 eV to 5.76 eV, ε₁ is negative for one polarisation and positive for another, and that is the widest of several such stretches. But to count as hyperbolic it has to be larger in size than ε₂ in both, and no such range is 0.05 eV wide. Within that stretch it comes nearest at 4.24 eV, where ε is −1.9 + 4.7i along a, 1.3 + 4.4i along b and 0.60 + 4.4i along c."]}, "run_times": {"this_property": ["r²SCAN single point with independent-particle optics (6 atoms, 432 k-points, 216-point k-mesh for the optics, 112 bands, k·p interpolation between the k-points): 93 s on 4 vCPUs (AMD EPYC)."]}}